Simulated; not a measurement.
{"formula": "NaNiIO6", "space_group": "P312", "property": "Pockels effect", "method": {"name": "r²SCAN perturbation theory for χ⁽²⁾, the Raman tensors, the Born charges and the vibrations at Γ, in a clamped cell at 0 K and at low optical frequency", "program": "The DFT code, with our own scripts for combining those by Veithen, Gonze and Ghosez's formula", "known_error": "In our tests on ten bulk crystals with gaps over 1.5 eV in r²SCAN, a main entry was typically 16% from the measured one and 0.6 to 1.3 times it, but three or four times off against films of AlN and GaN, and other entries were rougher."}, "notes": ["r is in Voigt's notation, with x along a and z along c. Symmetry gives the entries that aren't listed, and all change sign in the inverted crystal.", "Each largest value is over all polarisations of the light and directions of the field. The field's sense, which isn't given, is the one that makes r positive, and its parts' signs follow that.", "A field E changes the refractive index n by −n³rE/2.", "A direction in square brackets is a lattice vector's.", "The values leave out spin–orbit coupling.", "The remaining notes are on the crystal's structure and ground state.", "The gap in r²SCAN is typically 20 to 30% too narrow, by our tests."], "structure": {"cell": {"a": 4.935, "c": 5.189}, "sites": [["Na", "1a", 0, 0, 0], ["Ni", "1d", "1/3", "2/3", 0.5], ["I", "1f", "2/3", "1/3", 0.5], ["O", "6l", 0.003, 0.3737, 0.7019]], "relaxed_in": "r²SCAN", "starting_structure": "a calculated one from the Materials Project"}, "values": {"largest_r_pm_per_V": 0.93, "largest_n3r_pm_per_V": 13.3, "largest_n3r_over_the_permittivity_along_the_field_pm_per_V": 1.28, "of_the_largest_r": {"light_polarised": "at θ = 87° from z and φ = 60° from x", "field": "along [1 −1 0]", "electrons_part_pm_per_V": 1.67, "ions_part_pm_per_V": -0.74, "clamped_permittivity_along_the_field": 10.5, "vibrations_that_give_most": [{"frequency_cm-1": 524, "part_pm_per_V": -0.75, "kinetic_energy": "75% on O and 24% on Ni"}, {"frequency_cm-1": 392, "part_pm_per_V": 0.31, "kinetic_energy": "43% on Ni, 37% on O and 20% on I"}, {"frequency_cm-1": 247, "part_pm_per_V": -0.26, "kinetic_energy": "99% on O"}]}, "of_the_largest_n3r": {"light_polarised": "along a", "field": "at θ = 90° from z and φ = 90° from x", "refractive_index": 2.431, "r_pm_per_V": 0.93, "electrons_part_pm_per_V": 1.68, "ions_part_pm_per_V": -0.75, "vibrations_that_give_most": [{"frequency_cm-1": 524, "part_pm_per_V": -0.79, "kinetic_energy": "75% on O and 24% on Ni"}, {"frequency_cm-1": 392, "part_pm_per_V": 0.34, "kinetic_energy": "43% on Ni, 37% on O and 20% on I"}]}, "of_the_largest_n3r_over_the_permittivity": {"light_polarised": "along a", "field": "at θ = 59° from z and φ = 90° from x", "refractive_index": 2.431, "r_pm_per_V": 0.8, "electrons_part_pm_per_V": 1.44, "ions_part_pm_per_V": -0.65, "clamped_permittivity_along_the_field": 8.93, "vibrations_that_give_most": [{"frequency_cm-1": 524, "part_pm_per_V": -0.68, "kinetic_energy": "75% on O and 24% on Ni"}, {"frequency_cm-1": 392, "part_pm_per_V": 0.29, "kinetic_energy": "43% on Ni, 37% on O and 20% on I"}]}, "r_pm_per_V": {"r22": -0.93, "r41": 0.05}, "electrons_parts_pm_per_V": {"r22": -1.68, "r41": 0.0}, "ions_parts_pm_per_V": {"r22": 0.75, "r41": 0.05}, "refractive_indices_for_light_polarised": {"across c": 2.431, "along c": 1.647}}, "ground_state": {"method": "r²SCAN", "program": "dft", "energy_above_hull_meV_per_atom": 0, "magnetic_order": "none"}, "notes_on_the_results": {"notes": ["The electrons' response keeps r²SCAN's own gap, which is about 1.8 eV on its k-mesh, though a mesh can miss the band edges. The cell is clamped, as above its acoustic resonances, so the part that a piezoelectric strain adds is left out."]}, "run_times": {"this_property": ["r²SCAN DFPT Raman tensors and χ⁽²⁾ with their ground state (9 atoms, 5×5×5 k-mesh, further k-points of its own for the field's response): 21 s on 16 vCPUs (AMD EPYC).", "r²SCAN DFPT Γ-point phonons, permittivity and Born charges with their ground state (9 atoms, 150 k-points, further k-points of its own for the field's response): 19 s on 16 vCPUs (AMD EPYC).", "Together these used 11 vCPU-minutes."]}}